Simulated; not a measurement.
{"formula": "SrZrNi10", "space_group": "Pmmm", "property": "magnetocrystalline anisotropy and orbital moments", "method": {"name": "r²SCAN with spin–orbit coupling, in the projected form, by second variation, summed by tetrahedra, without the spins' canting", "program": "dft", "known_error": "On 20 ferromagnetic metals in our tests, given their measured structures and orders, it had the measured easy direction for 16 and the anisotropy constant within a factor of two for 10, but another order can reverse its sign. r²SCAN has no unique form for spins that can tilt. On 60 random magnets with small cells, in the DFT code but with smearing, older PAW data and coarser k-meshes, the spin–orbit part in its multicollinear form, which we trust less, differed from the projected form's by a median of 21%, and had the other sign for 6."}, "notes": ["The anisotropy field is 2K/M, the magnetic hardness is √(K/μ₀M²), and the bound on the energy product is for a coercivity as large as that field.", "The anisotropy is for 0 K, and includes the dipolar energy. We haven't tested the orbital moments against measurements.", "An element's sites are numbered as they come in the structure.", "The remaining notes are on the crystal's structure and ground state.", "r²SCAN can give a metal moments that are too large, or that the real one lacks, and can choose the wrong order."], "structure": {"cell": {"a": 3.911, "b": 4.841, "c": 8.432}, "sites": [["Sr", "1a", 0, 0, 0], ["Zr", "1g", 0, 0.5, 0.5], ["Ni", "1d", 0.5, 0, 0.5], ["Ni", "1f", 0.5, 0.5, 0], ["Ni", "2q", 0, 0, 0.3446], ["Ni", "2r", 0, 0.5, 0.1847], ["Ni", "4v", 0.5, 0.2578, 0.2639]], "relaxed_in": "r²SCAN", "starting_structure": "a calculated one from the Alexandria database"}, "values": {"anisotropy_constant_MJ_per_m3": 0.4, "anisotropy_energy_meV_per_magnetic_atom": 0.04, "easy_axis": "a", "direction_is_clear_of_the_k_point_error": true, "anisotropy_field_T": 3.7, "magnetic_hardness_parameter": 2.57, "bound_on_the_energy_product_kJ_per_m3": 15, "spin_magnetisation_T": 0.28, "orbital_moments_μB": {"spins along a": {"Zr": -0.005, "Ni1": 0.031, "Ni2": 0.049, "Ni3": 0.021, "Ni4": 0.027, "Ni5": 0.037}, "spins along c": {"Zr": -0.007, "Ni1": 0.035, "Ni2": 0.041, "Ni3": 0.025, "Ni4": 0.038, "Ni5": 0.032}}}, "ground_state": {"method": "r²SCAN", "program": "dft", "energy_above_hull_meV_per_atom": 38, "magnetic_order": "ferromagnetic"}, "notes_on_the_results": {"notes": ["Spin–orbit coupling is added to the collinear state by second variation. In r²SCAN the spin moments within atomic spheres are Sr −0.04, Zr −0.12, Ni1 0.51, Ni2 0.53, Ni3 0.37, Ni4 0.44, Ni5 0.50 μB.", "The easiest direction is a. Spins along c cost 0.040 meV per magnetic atom more, and along b, the hardest, 0.041. The barrier between the first two is K = 0.40 MJ/m³, to within about 0.03 from the k-points and how they are summed.", "In meV per magnetic atom, the energy along c less that along a is made of +0.041 from spin–orbit coupling in second variation with smearing, −0.002 from removing the smearing and +0.001 from the dipolar fields between the atoms (without a sample's shape). Half the change in each element's spin–orbit energy is Sr +0.000, Zr −0.001, Ni +0.042. That splits what two elements cause together equally between them, and would add up to the first part if second order were exact.", "Orbital moments are means over a site's atoms, projected on orthogonalised (Löwdin) atomic orbitals, in second variation, and positive where parallel to the atom's spin.", "The dipolar part is summed over the spin density of the run without spin–orbit coupling. It leaves out each atom's field on itself, taking an atom to be all the points that lie nearest to it.", "In its projected form, r²SCAN sees the spin density only along the direction that is being tested, so a tilt of the spins away from that direction has no exchange field. Symmetry lets the spins cant when they lie along some of these directions. The projected form leaves out the energy of that canting, which can exceed the whole anisotropy, and reverse its sign.", "The finest k-mesh has 2,048 points. The directions' energies are summed on it by tetrahedra, which have no smearing but converge more slowly with the k-mesh. The density, the spin and orbital moments and the elements' shares have a Gaussian smearing of 0.1 eV. The PAW data and the cutoff, of 528 eV, are the defaults of the DFT code."]}, "run_times": {"this_property": ["r²SCAN single point (12 atoms, 256 k-points, spin-polarised): 27 s on 8 vCPUs (Intel Xeon).", "NumPy and SciPy, dipolar sum over the spin density: 4 s on 8 vCPUs (Intel Xeon).", "r²SCAN single point with force-theorem magnetic anisotropy, continued from the converged state (12 atoms, 256 k-points, 2,048-point k-mesh for the non-self-consistent bands, spin-polarised): 3.6 min on 8 vCPUs (Intel Xeon).", "Together these used 33 vCPU-minutes."]}}